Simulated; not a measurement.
{"formula": "RbCaH3", "space_group": "Pm-3m", "property": "orbital make-up of the electronic states", "method": {"name": "r²SCAN, with Löwdin's projections of the states", "program": "our DFT code", "known_error": "In our tests on 61 crystals, our DFT code and VASP agreed within 0.05 eV on a centre and 1 point on a share nine times in ten, but another choice of orbitals often changes a share by 10 to 60% of itself, and typically moves a centre by 0.1 eV, or by 0.3 for an early metal's d and 0.7 for a metal's p."}, "notes": ["Our DFT code projects the states on free atoms' orbitals, made orthogonal by Löwdin's method, and our own script averages over energy, so counts and shares are approximate.", "A shell's centre is the mean energy of the middle 80% of its filled states, over all its element's atoms, and its marks are the means around their 10% and 90% points. Its count includes its share of the bonds, so a formally empty shell has one too.", "Energies are from the valence-band top, and states are counted down to −12 eV, or −17 for Rb 4p. A shell may have gaps between its marks, so its centre is a mean and needn't be a level. Weight in a distant band can pull a mark far out, and the centre too.", "The shares of the highest filled and the lowest empty state are means over any states that are degenerate with them. Those within 0.3 eV can differ, since a flatter band nearby can outweigh that state.", "The rest of the states lies in shells that aren't named, such as most elements' outer s, or in no orbital, as between the atoms. Most metals' empty p shells aren't projected on, so their neighbours' counts and shares take in part of that weight.", "The empty d shell of Ca is projected on for the shares, and not for the counts.", "The d shell of Ca is wide enough to take in part of the neighbours' states, so its weight in the filled states can be too high.", "These states are calculated without spin–orbit coupling, which would split Rb 4p.", "The remaining notes are on the crystal's structure and ground state.", "The gap in r²SCAN is typically 20 to 30% too narrow, by our tests."], "structure": {"cell": {"a": 4.515}, "sites": [["Rb", "1a", 0, 0, 0], ["Ca", "1b", 0.5, 0.5, 0.5], ["H", "3c", 0, 0.5, 0.5]], "relaxed_in": "r²SCAN", "starting_structure": "a measured one from the Crystallography Open Database"}, "values": {"filled_shells": {"Rb 4p": {"electrons_per_atom": 6.0, "centre_eV": -9.69, "lower_mark_eV": -9.8, "upper_mark_eV": -9.6}, "H 1s": {"electrons_per_atom": 1.6, "centre_eV": -0.4, "lower_mark_eV": -1.5, "upper_mark_eV": -0.1}}, "shares_within_0.3_eV_of_the_valence_band_top_percent": {"H 1s": 78, "Ca 3d": 16, "the rest": 5}, "shares_within_0.3_eV_of_the_conduction_band_bottom_percent": {"Ca 3d": 71, "H 1s": 2, "the rest": 28}, "shares_of_the_highest_filled_state_percent": {"H 1s": 95, "the rest": 5}, "shares_of_the_lowest_empty_state_percent": {"Ca 3d": 70, "the rest": 30}}, "ground_state": {"method": "r²SCAN", "program": "our DFT code", "energy_above_hull_meV_per_atom": 9, "magnetic_order": "none"}, "notes_on_the_results": {"notes": ["The highest energy at which Rb 4p holds most of the states is −9.54 eV, and the next band begins 6.85 eV above that."]}, "run_times": {"this_property": ["Our DFT code, r²SCAN single point with density of states, 2 runs (5 atoms, 6×6×6 k-mesh, 12×12×12 k-mesh for the density of states): 5 to 6 s each on 4 vCPUs (AMD EPYC).", "Of these, the runs added for the analysis of the shells (methods run: r²SCAN) used 24 vCPU-seconds.", "Of these, the runs added for the analysis of the band edges (methods run: r²SCAN) used 20 vCPU-seconds.", "A calculation may also rest on runs that weren't added for it."]}}